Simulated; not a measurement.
{"fragment": "CHCCHC(C)CHC", "formula": "C7H3", "face": "Ru(10-11)", "about": "Part of a network of reactions for the thermal atomic layer deposition of Ru on itself. The slab was cut from the crystal at rev-vdW-DF2's lattice (a = 2.711, c = 4.276 Å), and is 6.5 Å thick, with its lowest 50% of atoms held. In rev-vdW-DF2 its surface energy is 10% above that of the lowest face that was tried, (0001). In rev-vdW-DF2's tests of this slab with Cl, CO and an adatom, a finer k-mesh than the energies' moved an energy of adsorption by up to 0.02 eV (1.0%), a wider cell (where the site was the same) by 0.008 eV (0.4%), and more held layers by 0.09 eV (4.8%), where the percentages are of those energies' mean size.", "method": "Plane-wave PAW DFT. rev-vdW-DF2 made the structures and vibrations, from starts that learned potentials proposed, and r²SCAN+rVV10, optB88-vdW and RPBE are single points on those structures. optB88-vdW is close kin to rev-vdW-DF2, so their agreement shows little, and RPBE has no dispersion, so it binds large fragments too weakly. A star marks what is adsorbed. Each fragment is alone in its cell on a clean face, where a film that grows is crowded and rough. Energies are electronic, with no zero-point energy unless they say so. The slab is Ru56, with its lowest 28 atoms held, in a cell of 0.93 nm² by 22.5 Å, with a dipole correction. Its k-mesh is 2×2 shifted for structures and 3×3 for energies, which are extrapolated from a Gaussian smearing of 0.2 eV. Each energy had a search for lower electronic states. rev-vdW-DF2's also tested for a magnet, and the other methods have spin only where it found one. Free molecules and solids were relaxed in rev-vdW-DF2 too, in cells and meshes of their own, and each method has one cutoff for them and the slab. Atoms count as bonded within 1.22 times the sum of their covalent radii plus 0.1 Å, and hollows of different stacking aren't told apart. Wavenumbers are with the slab held still, so by the reduced mass the stretch of a bond to one of its atoms is too low, by up to about half where that atom is much the lighter.", "search": "The learned potential PET-MAD relaxed 112 starts, which were made by docking it at random sites. It then tried 96 changes to the lowest. Another learned potential relaxed 144 more starts. DFT relaxed 4 of the proposed structures.", "known_errors": ["Against 9 binding energies of H, O and small molecules on Ru, Rh and Ir, derived from measurements, the mean absolute error was 0.33 eV (29% of the mean size) in rev-vdW-DF2, 0.49 (43%) in r²SCAN+rVV10, 0.33 (29%) in optB88-vdW and 0.29 (25%) in RPBE. In rev-vdW-DF2, all of them were too strong. RPBE's error is mostly that of NH₃ and two alkanes, which it binds too weakly or not at all. In rev-vdW-DF2, 7 differences between them of over 0.2 eV (0.61 on average) were 25% off, and 100% had the right sign. So rev-vdW-DF2 missed our pass mark (0.2 eV and 25%, with differences under 50% off and 85% right in sign). Trends between faces are barely tested. No measured case had a halogen, a precursor or a large ligand, or was on Mo or a compound.", "A random 75 early fragments were searched again, about three times as hard and from another seed. In rev-vdW-DF2 that found a state over 0.1 eV lower (3% of a mean formation energy) in 6 of them, by at most 0.8 eV. The larger ones among them had had about 50 to 65 starts on PET-MAD, where later ones have 112."], "first_starts_that_became_something_else_on_PET-MAD": {"CHCCHCCCHC*": 5, "cyclo[C(C)CHCCHCCH]*": 2, "CHC(C)CHCCHC*": 1, "CHC(CH)CCHCC*": 1, "others": 5}, "formation_energy_eV": {"reaction": "7 CH4(g) → CHCCHC(C)CHC* + 12.5 H2(g)", "rev-vdW-DF2": 6.11, "r²SCAN+rVV10": 6.88, "optB88-vdW": 6.56, "RPBE": 8.74, "range": "2.63 eV, 37% of their mean size (0.77 eV without RPBE)", "signs": "agree"}, "in_rev-vdW-DF2": {"bonded": "C to 4 Ru (×2); C to 1 Ru (×3); C to 3 Ru (×2)", "bonds_to_the_slab_Å": {"C1–Ru(s)": [2.07, 2.1, 2.23, 2.29], "C2–Ru(s)": [2.25], "C4–Ru(s)": [2.17], "C5–Ru(s)": [2.11, 2.15, 2.15, 2.2], "C6–Ru(s)": [2.27], "C8–Ru(s)": [2.07, 2.19, 2.28], "C9–Ru(s)": [2.1, 2.25, 2.25]}, "own_bonds_Å": {"C1–C2": 1.44, "C2–C4": 1.45, "C4–C5": 1.48, "C4–C6": 1.49, "C6–C8": 1.44, "C8–C9": 1.41}, "bader_charge_e": -1.75, "bader_charges_e": {"C1": -0.53, "C2": -0.07, "C4": -0.05, "C5": -0.54, "C6": -0.07, "C8": -0.36, "C9": -0.34}, "work_function_eV": {"clean": 5.2, "with_it": 4.49}, "d_band_centre_of_the_bonded_atoms_when_clean_eV": -1.38, "largest_move_of_a_slab_atom_Å": 0.15, "wavenumbers_cm-1": "196 212 245 284 315 356 391 414 427 447 502 525 550 607 667 736 764 822 853 883 972 1097 1124 1150 1242 1291 1360 2994 3031 3043", "poses_and_their_eV_above_it_on_the_structures_mesh": [["C to 4 Ru (×2); C to 1 Ru (×3); C to 3 Ru (×2)", 0.0], ["C to 3 Ru; C to 1 Ru (×3); C to 4 Ru; C to 2 Ru (×2)", 0.02], ["C to 4 Ru (×2); C to 1 Ru (×3); C to 2 Ru (×2)", 0.06], ["C to 4 Ru (×2); C to 1 Ru (×2); C to 2 Ru (×2)", 0.27]], "structure_Å": "C1 0.00 0.00 0.98; C2 0.96 0.61 1.88; H3 1.66 0.03 2.48; C4 1.10 2.06 1.78; C5 0.12 2.70 0.89; C6 2.37 2.77 2.07; H7 2.97 2.49 2.94; C8 2.47 4.05 1.43; C9 2.02 5.39 1.41; H10 1.60 5.86 2.31; Ru(s) 1.36 1.28 -0.23; Ru(s) 1.33 -1.40 -0.26; Ru(s) -1.30 1.36 0.07; Ru(s) -1.29 -1.34 0.08; Ru(s) 1.29 4.09 -0.27; Ru(s) -1.33 4.05 0.05; Ru(s) 3.57 2.66 0.14; Ru(s) 3.61 5.45 0.04; Ru(s) 1.34 6.78 -0.24"}, "run_times": ["a search for a fragment's poses with the learned potential PET-MAD (66 atoms): 408 s on 16 vCPUs (AMD EPYC).", "relaxations with a learned potential, and not DFT (66 atoms): 19 s on one shared H100.", "rev-vdW-DF2 relaxation of a slab, 5 runs (56 to 66 atoms): 27 to 105 s each on 16 vCPUs (AMD EPYC, Intel Xeon).", "rev-vdW-DF2 single point on a slab, with a search for lower electronic states, 4 runs (56 to 66 atoms): 19 to 250 s each on 16 vCPUs (AMD EPYC).", "r²SCAN+rVV10 single point on a slab, with a search for lower electronic states, 2 runs (56 to 66 atoms): 134 to 297 s each on 16 vCPUs (AMD EPYC, Intel Xeon).", "optB88-vdW single point on a slab, with a search for lower electronic states, 2 runs (56 to 66 atoms): 45 to 50 s each on 16 vCPUs (AMD EPYC).", "RPBE single point on a slab, with a search for lower electronic states, 2 runs (56 to 66 atoms): 52 to 65 s each on 16 vCPUs (Intel Xeon).", "rev-vdW-DF2 force constants of an adsorbate by finite differences in the DFT code, 2 runs (66 atoms): 359 to 905 s each on 16 vCPUs (AMD EPYC, Intel Xeon)."]}